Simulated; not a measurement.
{"formula": "NaCuIn2S4", "space_group": "I-4", "property": "refractive index and optical absorption", "method": {"name": "r²SCAN by independent particles, moved to HSE06's gap, without excitons, local fields, phonons or spin–orbit coupling", "program": "dft", "known_error": "In our tests on 54 crystals with direct gaps over 1.2 eV, it missed the refractive index measured below the gap by 3% on average, while Abbe numbers were about a quarter too high, and absorption near the edge was often only half the measured."}, "notes": ["The onsets share the error of HSE06's gap. In our tests on 80 compounds of Cu or Ag, HSE06 missed the measured gap by 0.35 eV on average, and was usually too narrow.", "The remaining notes are on the crystal's structure and ground state.", "r²SCAN puts Cu's and Ag's filled d levels too high, so such a compound's gap is typically 0.6 to 1.1 eV too narrow, and can close."], "structure": {"cell": {"a": 5.795, "c": 11.307}, "sites": [["Na", "2a", 0, 0, 0], ["Cu", "2c", 0, 0.5, 0.25], ["In", "2b", 0, 0, 0.5], ["In", "2d", 0, 0.5, 0.75], ["S", "8g", 0.2244, 0.248, 0.3632]], "relaxed_in": "r²SCAN", "starting_structure": "a calculated one, made by putting other elements into a structure from the Materials Project or the Crystallography Open Database and relaxing it with the learned potential PET-OMat"}, "values": {"refractive_index_at_long_wavelengths": 2.38, "electronic_permittivity": 5.67, "refractive_index_at_589_nm": 2.66, "refractive_index_at_589_nm_by_polarisation": {"across c": 2.71, "along c": 2.55}, "birefringence_at_long_wavelengths": 0.053, "birefringence_at_589_nm": 0.161, "abbe_number": null, "onset_of_direct_absorption_at_1_per_μm_eV": 1.85, "onset_above_band_gap_eV": 0.09, "onset_of_direct_absorption_at_10_per_μm_eV": 2.91, "direct_absorption_at_589_nm_per_μm": 4.6, "efficiency_of_an_ideal_solar_cell_0.5_μm_thick_by_direct_absorption_percent": 25.3}, "ground_state": {"method": "r²SCAN", "program": "dft", "energy_above_hull_meV_per_atom": 52, "magnetic_order": "none"}, "notes_on_the_results": {"notes": ["Every transition is moved up by 0.88 eV, which makes the least direct gap 1.76 eV, as in HSE06. That is also its band gap.", "The transition across r²SCAN's least direct gap, at Γ, is allowed: its Kane energy 2|p|²/m is 1.11 eV, as a mean over polarisations (0.00 across c and 3.3 along c). Another strong transition lies only 0.12 eV higher, and isn't counted.", "Some polarisation reaches 1 per μm at 1.77 eV, and at 1.89 eV all of them do, a spread of 0.12 eV. By axis, it is first reached at 1.89 eV across c and 1.77 eV along c.", "Up to 9 eV, the mean ε₂, smoothed by 0.1 eV, has peaks of 5.1 at 3.3 eV, 5.8 at 6.1 eV and 7.5 at 7.7 eV.", "Light of 589 nm lies above the direct gap, so the index there is the real part of a complex one, which we haven't tested and which can change fast with the wavelength. The mean index doesn't rise from 656 nm to 486, where it is 2.70 and 2.65, so it has no Abbe number.", "Sunlight (AM1.5G) offers 20.7 mA/cm² above the band gap of 1.76 eV, of which a film 500 nm thick on a mirror, with no reflection at its front, absorbs 18.8. With only the radiative loss of a perfect absorber with that gap, a film's efficiency would be 25.3%."]}, "run_times": {"this_property": ["HSE06 single point with band energies (8 atoms, 75 k-points, bands at 4 k-points): 62 s on 16 vCPUs (Intel Xeon).", "r²SCAN single point with independent-particle optics (8 atoms, 200 k-points, 100-point k-mesh for the optics, 75 bands, k·p interpolation between the k-points): 28 s on 4 vCPUs (Intel Xeon).", "r²SCAN single point with independent-particle optics (8 atoms, 200 k-points, 1 k-point for the optics, 13 empty bands): 38 s on 4 vCPUs (Intel Xeon).", "Together these used 21 vCPU-minutes."]}}